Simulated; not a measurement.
{"formula": "Cs2LiCrS4", "space_group": "Fddd", "property": "magnetic ground state among collinear orders", "method": {"name": "r²SCAN+rVV10", "program": "dft", "known_error": "On metals of V to Ni other than oxides and halides in our tests, it told rightly whether a magnet has a net moment or is an antiferromagnet in 82 of 96, made strong magnets' net moments 14% too large on average, and gave moments to 13 of 22 that have no magnetic order. Its competing phases and elements may have used any of our builds. Put on one zero, their energies agreed within 0.13 meV per atom in nine of ten, but about one magnetic run in fifty ended in another state."}, "notes": ["The moments are spins alone, and a site's is that within a sphere whose radius is about 0.4 of its atom's shortest bond.", "The polarisation is averaged over about 0.1 eV.", "Without a U, r²SCAN+rVV10 can turn an insulating sulfide or selenide with moments into a metal, as r²SCAN did GaV₄S₈ in our tests, though most such metals had no gap in HSE06 either.", "r²SCAN+rVV10 can give a metal moments that are too large, or that the real one lacks, and can choose the wrong order."], "caution": "Some of these results are doubtful; see the notes after them.", "structure": {"origin_choice": 2, "cell": {"a": 5.738, "b": 13.416, "c": 24.109}, "sites": [["Cs", "16g", 0.125, 0.125, 0.3003], ["Li", "8a", 0.125, 0.125, 0.125], ["Cr", "8b", 0.125, 0.125, 0.625], ["S", "32h", 0.0925, 0.2838, 0.8249]], "relaxed_in": "r²SCAN+rVV10", "starting_structure": "a calculated one from the Alexandria database"}, "values": {"magnetic_order": "ferromagnetic", "kind_of_order_is_decided_in_this_method": true, "net_moment_μB_per_formula_unit": 1.0, "magnetisation_T": 0.05, "site_moments_μB": {"Cr": 1.09, "S": -0.04}, "spin_polarisation_at_fermi_level_percent": 100, "whole_band_gap_of_the_insulating_spin_eV": 2.0, "list_of_orders": [{"order": "parallel spins", "energy_meV_per_magnetic_atom": 0}, {"order": "spins opposed in none of the Cr–Cr pairs at 5.74 Å, half at 7.05 Å and none at 7.30 Å", "energy_meV_per_magnetic_atom": 7.1}, {"order": "spins opposed in all of the Cr–Cr pairs at 5.74 Å, 1/4 at 7.05 Å and half at 7.30 Å", "energy_meV_per_magnetic_atom": 9.9}, {"order": "spins opposed in none of the Cr–Cr pairs at 5.74 Å, half at 7.05 Å and all at 7.30 Å", "energy_meV_per_magnetic_atom": 11.3}]}, "ground_state": {"method": "r²SCAN+rVV10", "program": "dft", "energy_above_hull_meV_per_atom": 66}, "notes_on_the_results": {"notes": ["By their coarse meshes of k-points, the list's energies can be several meV off.", "This is the lowest state found from 12 collinear starts. The list's distances and energies, per Cr, are from rougher runs with fewer k-points, on the structure relaxed from parallel spins. With the full k-points, and relaxed only where that promised a gain, the best other state lies 7.0 meV per Cr higher. The list leaves out further states, from +12.2 up.", "It is a half-metal, with its gap in the minority spin."]}}